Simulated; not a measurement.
{"formula": "SrLa2Pd4As4", "space_group": "Pmmm", "property": "Bader charges", "method": {"name": "r²SCAN, with Bader's analysis of the density", "program": "our DFT code", "known_error": "In our tests on over 100 crystals, our DFT code's and VASP's mean charges of an element differed by 0.01 e in the median, and by about 0.3 e at most, in perchlorates, where our DFT code's match a calculation with all the electrons."}, "notes": ["Sites are numbered by element in the order of the structure's list, and are given only where an element's atoms differ by 0.05 e or more.", "A Bader charge is not an oxidation state: in a salt it's usually smaller, and in an alloy it also counts how the atoms share the space.", "Our own script averages the atoms' charges, and gives any maximum of the density on a bond between two like atoms of a non-metal or metalloid to those atoms.", "Electrons between the atoms, as in an electride, count as an atom's unless the density has a maximum there."], "values": {"mean_charges_e": {"Sr": 1.42, "La": 1.64, "Pd": -0.5, "As": -0.67}, "charges_of_unlike_sites_e": {"Pd1": -0.31, "Pd2": -0.32, "Pd3": -0.69, "As1": -0.55, "As2": -0.8}, "mean_basin_volumes_Å3": {"Sr": 18.2, "La": 21.8, "Pd": 20.7, "As": 22.3}}, "structure": {"cell": {"a": 4.209, "b": 4.336, "c": 12.824}, "sites": [["Sr", "1a", 0, 0, 0], ["La", "2r", 0, 0.5, 0.2976], ["Pd", "1c", 0, 0, 0.5], ["Pd", "1h", 0.5, 0.5, 0.5], ["Pd", "2s", 0.5, 0, 0.1917], ["As", "2s", 0.5, 0, 0.3838], ["As", "2t", 0.5, 0.5, 0.1013]], "relaxed_in": "r²SCAN", "starting_structure": "a calculated one, made by putting other elements into a structure from the Materials Project or the Crystallography Open Database and relaxing it with the learned potential PET-OMat"}, "ground_state": {"method": "r²SCAN", "program": "our DFT code", "energy_above_hull_meV_per_atom": 18, "magnetic_order": "none"}, "run_times": {"this_property": ["Our DFT code, r²SCAN single point with Bader charges (11 atoms, 378 k-points): 82 s on 4 vCPUs (Intel Xeon)."]}}